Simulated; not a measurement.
{"formula": "Fe5Co4Ge", "space_group": "C2/m", "property": "electric field gradients and quadrupole couplings", "method": {"name": "r²SCAN", "program": "dft", "known_error": "In our tests on 74 crystals, none a known magnet or with a U, 83 quadrupole couplings lay typically 10% from the measured ones, but small ones can be far off, and in four salts with nearly degenerate d orbitals Fe's Mössbauer splittings were mostly 1.6 to 3 times too large."}, "notes": ["The gradients are for atoms at rest. Vzz is the tensor's principal value of largest size. A coupling is the size of eQVzz/h, for the isotope's tabulated quadrupole moment Q (Stone, IAEA, INDC(NDS)-0833, 2021). A site's number counts its element's sites in the structure's order.", "The gradients are those of the magnetic state, whose order, uneven filling of the orbitals or slight distortion can give a site a gradient or an asymmetry that the structure's symmetry forbids. Where it makes a site's atoms differ, the largest is given. An NQR line leaves out the hyperfine field of that order, which would split it.", "The remaining notes are on the crystal's structure and ground state.", "r²SCAN puts the magnetic metals Cr, Fe and Co too low in energy beside many of their compounds, so one that has been made can seem unstable, most of all where that element is among its competing phases.", "r²SCAN can give a metal moments that are too large, or that the real one lacks, and can choose the wrong order."], "caution": "Some of these results are doubtful; see the notes after them.", "values": {"sites": {"Fe1": {"Vzz_1e21_V_per_m2": 4.54, "asymmetry": 0.17}, "Fe2": {"Vzz_1e21_V_per_m2": 2.17, "asymmetry": 0.3}, "Fe3": {"Vzz_1e21_V_per_m2": 2.01, "asymmetry": 0.83}, "Co1": {"Vzz_1e21_V_per_m2": 1.01, "asymmetry": 0.28, "Vzz_axis": "along its bonds to Fe and Ge", "isotope": "59Co", "quadrupole_coupling_size_MHz": 10.2, "highest_NQR_line_MHz": 2.18}, "Co2": {"Vzz_1e21_V_per_m2": -0.74, "asymmetry": 0.16, "Vzz_axis": "at 87° to its shortest bond (to Fe)", "isotope": "59Co", "quadrupole_coupling_size_MHz": 7.55, "highest_NQR_line_MHz": 1.61}, "Ge": {"Vzz_1e21_V_per_m2": -2.57, "asymmetry": 0.52, "isotope": "73Ge", "quadrupole_coupling_size_MHz": 12.2, "highest_NQR_line_MHz": 1.98}}}, "structure": {"cell": {"a": 12.084, "b": 4.011, "c": 4.954, "beta": 105.95}, "sites": [["Fe", "2a", 0, 0, 0], ["Fe", "4i", 0.1989, 0, 0.301], ["Fe", "4i", 0.3996, 0, 0.1043], ["Co", "4i", 0.2033, 0, 0.8045], ["Co", "4i", 0.3976, 0, 0.6031], ["Ge", "2c", 0, 0, 0.5]], "relaxed_in": "r²SCAN", "starting_structure": "a calculated one from the Alexandria database"}, "ground_state": {"method": "r²SCAN", "program": "dft", "energy_above_hull_meV_per_atom": 13, "magnetic_order": "ferromagnetic"}, "notes_on_the_results": {"notes": ["By Löwdin's projections, Co1's d orbitals hold 7.81 electrons, and dxy + dx²−y² − (dxz + dyz)/2 − dz² is −0.01, with z along the axis of Vzz; Co2's d orbitals hold 7.85 electrons, and dxy + dx²−y² − (dxz + dyz)/2 − dz² is +0.02, with z along the axis of Vzz. These counts move charge from anions to cations, so they compare only between sites with like neighbours, and to about 0.03 electron. A positive imbalance makes Vzz more positive, but uneven p orbitals, which aren't counted, often outweigh it.", "At Fe1, Fe2, Fe3 and Ge, a coarser mesh of k-points may change the gradient by up to a quarter, or by 0.04 × 10²¹ V/m² where it is small.", "Where the asymmetry is near 1, Vzz's sign and axis say little."]}, "run_times": {"this_property": ["r²SCAN single point with electric field gradients, 2 runs (10 atoms, spin-polarised): 2.4 min (1,760 k-points) and 4.5 min (3,360 k-points) on 16 vCPUs (AMD EPYC).", "r²SCAN single point (10 atoms, 800 k-points, spin-polarised): 95 s on 16 vCPUs (AMD EPYC).", "Together these used 2.3 vCPU-hours."]}}